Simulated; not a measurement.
{"formula": "BiUS4", "space_group": "P2/m", "property": "one free layer's structure and bands, and the energy to peel it off the crystal", "method": {"name": "r²SCAN+rVV10, with HSE06 for the gap that is marked so", "program": "dft", "known_error": "Layers with moments or a Hubbard U are all but untested against measurement, and in our tests of r²SCAN+rVV10 on others its exfoliation energies lay within the wide scatter of measurements for three crystals and 35% under the one measurement for a fourth, the gaps of 11 monolayers were on average a fifth narrower than tunnelling spectra give on a substrate (which itself narrows them), and the ionisation energies of three dichalcogenides were within 0.15 eV of the usual values on a substrate, so that with the narrow gaps their affinities came out 0.4 to 0.6 eV too large, while wide-gap BN's ionisation energy was 1.5 eV too small. Those tests were all without HSE06."}, "notes": ["The gap is called direct or indirect in the zone of the layer's magnetic cell.", "Here k is in the reciprocal vectors of the layer's cell.", "The f electrons may fill other orbitals in each run in HSE06 or with spin–orbit coupling, which isn't checked, so those gaps are less sure.", "The layer's other figures leave out spin–orbit coupling.", "The free layer keeps the order of spins that it has within the crystal, and no other was tried.", "The shortest contact between the crystal's layers is S–S.", "The layer was relaxed with about 14 Å of vacuum between its images, keeping its symmetry, and wasn't tested for distortions or unstable vibrations. Its cell is converged to about 0.3% by its stress, with any steps made between relaxations in fixed cells.", "The space group and the ground state are the bulk crystal's, as are the sizes of the errors in the later notes, though their warnings about the method hold for the layer too.", "The remaining notes are on the crystal's structure and ground state.", "A partly filled 5f shell has several states in r²SCAN, and a calculation can end in one that is up to 0.1 eV per atom above the lowest, with another gap and another ranking of the magnetic orders.", "The ground state's moments on uranium are the spins alone, without the orbital moments that spin–orbit coupling brings. The real moments on uranium, and their order, may be quite different, or they may vanish.", "r²SCAN puts the filled 5f levels of uranium too high and the empty ones too low, so the real gap may be much wider than r²SCAN's.", "The ground state's two gaps alone don't show whether spin–orbit coupling has inverted the bands.", "With spin–orbit coupling a gap in r²SCAN+rVV10 is usually too narrow, unless the bands are inverted, so it needn't be nearer the real one than the gap without.", "r²SCAN+rVV10 can choose the wrong magnetic order, or give one to a crystal that really has none."], "caution": "Some of these results are doubtful; see the notes after them.", "values": {"exfoliation_energy_meV_per_Å2": 15.4, "exfoliation_energy_meV_per_atom": 71, "exfoliation_energy_from_a_better_stacking_meV_per_Å2": 15.8, "layer_band_gap_eV": 1.14, "layer_gap_is_direct": null, "layer_least_direct_gap_eV": 1.16, "layer_least_direct_gap_at": "Γ", "layer_band_gap_hse06_eV": 2.25, "layer_band_gap_with_spin_orbit_eV": 0.87, "layer_ionisation_energy_eV": 6.54, "layer_electron_affinity_eV": 5.4, "layer_magnetic_order": "antiferromagnetic", "layer_thickness_between_outermost_nuclei_Å": 2.88, "layer_strain_when_freed_percent": 0.0, "layer_spacing_in_the_crystal_Å": 5.8, "shortest_contact_between_layers_Å": 3.61}, "structure": {"free_layer": {"layer_group_in_its_standard_setting": "p2/m11", "cell": {"a": 7.999, "b": 7.999, "gamma": 119.55}, "columns": ["element", "x", "y", "height_Å", "moment_within_its_sphere_μB"], "atoms": [["Bi", 0.0, 0.0, 0.0, 0.0], ["Bi", 0.5, 0.5, 0.0, 0.0], ["U", 0.0, 0.5, 0.0, 1.19], ["U", 0.5, 0.0, 0.0, -1.19], ["S", 0.3455, 0.1545, -1.442, 0.06], ["S", 0.8455, 0.6545, -1.442, -0.06], ["S", 0.324, 0.676, -1.409, 0.0], ["S", 0.824, 0.176, -1.409, 0.0], ["S", 0.176, 0.824, 1.409, 0.0], ["S", 0.676, 0.324, 1.409, 0.0], ["S", 0.1545, 0.3455, 1.442, -0.06], ["S", 0.6545, 0.8455, 1.442, 0.06]], "relaxed_in": "r²SCAN+rVV10"}, "bulk_crystal": {"cell": {"a": 5.805, "b": 4.027, "c": 6.912, "beta": 90.41}, "sites": [["Bi", "1a", 0, 0, 0], ["U", "1f", 0, 0.5, 0.5], ["S", "2m", 0.2416, 0, 0.3535], ["S", "2n", 0.2495, 0.5, 0.8109]], "relaxed_in": "r²SCAN+rVV10", "starting_structure": "a calculated one from the Open Quantum Materials Database"}}, "ground_state": {"method": "r²SCAN+rVV10", "program": "dft", "energy_above_hull_meV_per_atom": 58, "magnetic_order": "antiferromagnetic"}, "notes_on_the_results": {"notes": ["By an estimate from runs of rigid layers, the crystal would gain 0.4 meV/Å² by sliding its layers to another stacking.", "The layer's gap comes out indirect, with its valence top at k = (0.5, 0) and its conduction bottom at Γ, but by under 0.1 eV, too little for the method to settle.", "In HSE06, by the DFT code, at the same positions and without spin–orbit coupling, the layer's gap is 2.25 eV. The crystal's gap in HSE06 is 2.13 eV.", "In the DFT code's r²SCAN+rVV10, the layer's gap is 0.87 eV with spin–orbit coupling and 1.14 eV without. The gaps alone don't show whether it has inverted the bands. The run with the coupling was started with the spins along the layer's normal.", "The cell given is the layer's magnetic one, with 2 times the area of its chemical cell.", "The layer keeps about the crystal's gap, which suggests that its f electrons fill the same orbitals. If they don't, the exfoliation energy may be far off."]}, "run_times": {"this_property": ["r²SCAN+rVV10 single point, 3 runs (12 atoms, spin-polarised): from 21 s to 55 s (both of those: 9 k-points, cell with vacuum) on 4 vCPUs (Intel Xeon), summing to 2.0 min.", "r²SCAN+rVV10 single point, 7 runs (12 atoms, 45 k-points, spin-polarised): 5 to 11 s each on 16 vCPUs, summing to 59 s.", "r²SCAN+rVV10 relaxation in a fixed cell, 3 runs (12 atoms, 9 k-points, spin-polarised, cell with vacuum, 4 steps): 9 to 24 s each on 16 vCPUs (Intel Xeon), summing to 53 s.", "r²SCAN+rVV10 single point with band energies, 5 runs (12 atoms, 9 k-points, spin-polarised, cell with vacuum): from 13 s (bands at 39 k-points) to 51 s (bands at 32 k-points) on 16 vCPUs, summing to 2.1 min.", "HSE06 single point with band energies, 2 runs (12 atoms, 9 k-points, bands at 2 k-points, spin-polarised, cell with vacuum): 4.9 to 5.7 min each on 32 vCPUs (Intel Xeon).", "HSE06 single point with band energies, 2 runs (12 atoms, 36 k-points, bands at 1 k-point, spin-polarised): 3.3 to 4.7 min each on 16 vCPUs.", "PBEsol+U single point, 4 runs (12 atoms, spin-polarised): from 6 s (9 k-points) to 49 s (4 k-points, cell with vacuum) on 4 vCPUs, summing to 92 s.", "PBEsol+U search for the lowest filling of the orbitals, 2 runs (12 atoms, spin-polarised, light settings): 10 s (9 k-points) and 2.6 min (4 k-points, cell with vacuum) on 4 vCPUs (Intel Xeon).", "r²SCAN+rVV10+SOC single point with band energies, 2 runs (12 atoms, 9 k-points, cell with vacuum): 40 s (with a search for the band edges over many further k-points) and 48 s (bands at 12 k-points) on 16 vCPUs (Intel Xeon).", "Together these used 9.6 vCPU-hours."]}}